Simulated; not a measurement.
{"formula": "SrPdP2O7", "space_group": "Imma", "property": "elastic stiffness", "method": {"name": "r²SCAN, from the stresses under strains of about 1% with the atoms relaxed, at 0 K", "program": "dft", "known_error": "In our tests of r²SCAN on semiconductors and insulators without moments, the bulk modulus was typically 6% from the measured one (167 crystals), and the shear modulus 4%, mostly too high (57)."}, "notes": ["The constants are the independent ones, in Voigt's notation, with x along a and y in the plane of a and b.", "The first three moduli are a polycrystal's, as Hill's means of Reuss's and Voigt's bounds, and they give the sound speeds and the Debye temperature. The hydrostatic bulk modulus is a single crystal's, in the limit of zero pressure. The minimum conductivity is Cahill's estimate of what vibrations alone would carry in the same solid fully disordered, at high temperature, and isn't the crystal's.", "An elastically stable crystal can still have unstable vibrations."], "caution": "The crystal's structure or ground state is in some doubt; see the notes after the results.", "values": {"bulk_modulus_GPa": 70.0, "shear_modulus_GPa": 31.5, "young_modulus_GPa": 82.2, "poisson_ratio": 0.3, "elastically_stable": true, "elastic_constants_GPa": {"C11": 77.8, "C12": 49.6, "C13": 38.2, "C22": 130, "C23": 56.5, "C33": 173, "C44": 46.0, "C55": 26.3, "C66": 19.2}, "density_g_per_cm3": 4.09, "hydrostatic_bulk_modulus_GPa": 65.6, "bulk_modulus_bounds_GPa": [65.6, 74.4], "shear_modulus_bounds_GPa": [29.0, 34.1], "universal_anisotropy_index": 1.0, "bulk_over_shear_modulus": 2.22, "young_moduli_along_x_y_z_GPa": [57.0, 91.5, 144], "linear_compressibilities_along_x_y_z_per_TPa": [9.73, 2.8, 2.71], "longitudinal_sound_speed_km_per_s": 5.23, "transverse_sound_speed_km_per_s": 2.78, "mean_sound_speed_km_per_s": 3.1, "debye_temperature_K": 387, "minimum_lattice_thermal_conductivity_W_per_m_K": 1.1}, "structure": {"cell": {"a": 5.973, "b": 13.434, "c": 7.449}, "sites": [["Sr", "4a", 0, 0, 0], ["Pd", "4c", 0.25, 0.25, 0.25], ["P", "8h", 0, 0.1437, 0.553], ["O", "4e", 0, 0.25, 0.6533], ["O", "8h", 0, 0.0629, 0.6891], ["O", "16j", 0.2147, 0.1416, 0.4372]], "relaxed_in": "r²SCAN", "starting_structure": "a calculated one from the Materials Project"}, "ground_state": {"method": "r²SCAN", "program": "dft", "energy_above_hull_meV_per_atom": 0, "magnetic_order": "none"}, "notes_on_the_results": {"notes": ["The remaining notes are on the crystal's structure and ground state.", "The crystal's relaxation began in space group Pnma with 44 atoms in the primitive cell, and ended within 0.03 Å of the higher symmetry of space group Imma.", "In our tests on compounds of Rh, Ir, Pd, Pt or Au with oxygen or a halogen, so narrow a gap in r²SCAN was typically 45 to 65% narrower than HSE06's, which may itself be too wide."]}, "run_times": {"this_property": ["r²SCAN relaxation in a fixed cell for the elastic constants, 7 runs (22 atoms, 160 k-points): from 7 s (1 step) to 48 s (6 steps) on 16 vCPUs, summing to 3.9 min.", "r²SCAN single point for the elastic constants (22 atoms, 160 k-points): 6 s on 16 vCPUs (AMD EPYC).", "Together these used 63 vCPU-minutes."]}}